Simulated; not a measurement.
{"formula": "Fe3Ti(PO4)6", "space_group": "R3", "property": "Bader charges", "method": {"name": "r²SCAN+U (U = 2.5 eV on Fe and 1.4 eV on Ti), with Bader's analysis of the density", "program": "our DFT code", "known_error": "In our tests on over 100 crystals, our DFT code's and VASP's mean charges of an element differed by 0.01 e in the median, and by about 0.3 e at most, in perchlorates, where our DFT code's match a calculation with all the electrons."}, "notes": ["Sites are numbered by element in the order of the structure's list, and are given only where an element's atoms differ by 0.05 e or more.", "A Bader charge is not an oxidation state: in a salt it's usually smaller, and in an alloy it also counts how the atoms share the space.", "Our own script averages the atoms' charges, and gives any maximum of the density on a bond between two like atoms of a non-metal or metalloid to those atoms.", "Electrons between the atoms, as in an electride, count as an atom's unless the density has a maximum there.", "The remaining notes are on the crystal's structure and ground state.", "r²SCAN+U can choose the wrong magnetic order, or give one to a crystal that really has none."], "caution": "The crystal's structure or ground state is in some doubt; see the notes after the results.", "values": {"mean_charges_e": {"Fe": 2.09, "Ti": 2.53, "P": 3.91, "O": -1.34}, "charges_of_unlike_sites_e": {"O1": -1.38, "O2": -1.3, "O3": -1.28, "O4": -1.32, "O5": -1.39, "O6": -1.38, "O7": -1.41, "O8": -1.29}, "mean_basin_volumes_Å3": {"Fe": 7.4, "Ti": 6.7, "P": 2.8, "O": 16.4}}, "structure": {"cell": {"a": 8.592, "c": 22.064}, "sites": [["Fe", "3a", 0, 0, 0], ["Fe", "3a", 0, 0, 0.2204], ["Fe", "3a", 0, 0, 0.5044], ["Ti", "3a", 0, 0, 0.7212], ["P", "9b", 0.0495, 0.3791, 0.2802], ["P", "9b", 0.049, 0.6696, 0.7796], ["O", "9b", -0.0024, 0.8147, 0.7713], ["O", "9b", 0.007, 0.821, 0.0566], ["O", "9b", 0.0406, 0.2062, 0.5578], ["O", "9b", 0.0782, 0.2191, 0.2697], ["O", "9b", 0.1348, 0.4819, 0.6188], ["O", "9b", 0.1786, 0.7282, 0.1238], ["O", "9b", 0.1527, 0.4802, 0.3369], ["O", "9b", 0.181, 0.7233, 0.8326]], "relaxed_in": "r²SCAN+U (U = 2.5 eV on Fe and 1.4 eV on Ti)", "starting_structure": "a calculated one from the Alexandria database"}, "ground_state": {"method": "r²SCAN+U", "program": "our DFT code", "energy_above_hull_meV_per_atom": 157, "magnetic_order": "ferromagnetic", "kind_of_order_is_decided_in_this_method": false}, "notes_on_the_results": {"notes": ["The basins leave out 6% of the cell, where the density is under 0.001 electrons per bohr³.", "The remaining notes are on the crystal's structure and ground state.", "The magnetic order is undecided, since the lowest states are too close to rank with confidence.", "The gap depends on the order: in r²SCAN+U and on the same k-points, another state, with opposed spins and no net moment, has a gap of 0.20 eV.", "The Fe ions lie on a symmetry axis and, by a rough count from the net moment, may have their d level partly filled. Uniform strains that split it led to no clearly lower state, but no run started from a Jahn–Teller distortion that alternates from ion to ion. So r²SCAN+U could have missed a gap that needs such a distortion, or an order of the orbitals or charges.", "The crystal comes out as a metal with its U, which suits insulators: a U favours moments, and an order of charges or orbitals that would open a gap can be missed."]}, "run_times": {"this_property": ["Our DFT code, r²SCAN+U single point with Bader charges (34 atoms, 6×6×6 k-mesh, spin-polarised): 2.6 min on 16 vCPUs (AMD EPYC)."]}}